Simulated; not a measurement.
{"material": "amorphous SiO₂/largely crystalline HfO₂ with an oxide layer of 50% B and 50% Y", "family": "dipole layers between amorphous silica and largely crystalline hafnia", "design": {"dopant": "B", "codopant": "Y", "share": 50}, "added_cations_1e14_per_cm2": {"B": 3.63, "Y": 3.63}, "method": "Learned potentials made this structure. NEP89 quenched the two films, and PET-MAD relaxed them, and then, with every mass set to 25 u, melted the middle of the stack at 5000 K, held it at 3200 K for 4.5 ps, cooled it to 1400 K in 9 ps and then to 100 K, and relaxed it. r²SCAN at 500 eV (PAW, Γ point, dipole correction) then relaxed it for up to 12 steps, towards 0.12 eV/Å. Atoms tagged 0 stayed where the potentials put them, and those tagged 2 moved as one body. The undoped stacks' and crystalline oxides' values were calculated beforehand in the DFT code, with the same PAW files. A threshold shift is the vacuum step of a blank, which is the same stack with a layer of HfO₂, less this stack's.", "check_against_measurements": "This method missed its check: for six elements, differences between mean shifts were 0.32 V off, where 0.25 was allowed and predicting no change gives 0.44. That supports a large change's direction, and not its size. The other quantities are unchecked. No measured shift was compared for B. Measured with Y alone, in other stacks: −0.14 V for 0.1 nm of its oxide, and −0.22 V for 0.7 nm (Zheng et al., IEEE Transactions on Electron Devices, 2022).", "limits": "There is no silicon channel, gate metal or fixed charge, and the layer was put at the interface by hand. The potentials have no explicit long-range electrostatics. PET-MAD's energies favour large dipoles more than r²SCAN's do, so it probably exaggerates differences between layers. The slab's free faces can set its gap. The melt's height is fixed by an assumed volume for each oxide, which the added thickness mostly repeats.", "note": "This is one small glass. Its step scatters from glass to glass by 0.6 to 1.2 V, depending on the layer, so only the mean of many is a prediction. A state's shares are as the DFT code divides it among the atoms, and another division would give other shares.", "zero_of_the_shifts": "The blank only adds HfO₂ to HfO₂, which should shift nothing, yet its vacuum step lies 0.26 ± 0.05 V from that of the stack with no layer, for an unknown cause. So the zero of these shifts is unsure by about that much, and those from the blank were mostly more negative than the measured ones. This layer's mean shift is negative from the blank and positive from the stack with no layer, so the calculation doesn't show which way it moves a threshold.", "threshold_shift_of_all_cells_V": {"mean": -0.194, "standard_error": 0.08, "cells": 128, "mean_from_the_stack_with_no_layer": 0.071}, "r2SCAN": {"vacuum_step_hafnia_less_silica_eV": -0.574, "slab_gap_eV": 4.011, "highest_filled_state_shares": {"Si": 0.0, "O": 0.95, "Hf": 0.05, "B": 0.0, "Y": 0.0}, "lowest_empty_state_shares": {"Si": 0.04, "O": 0.41, "Hf": 0.03, "B": 0.03, "Y": 0.48}, "threshold_shift_V": -0.97, "largest_force_left_eV_per_angstrom": 0.104, "dopants": {"B": {"effective_coordination_number": 2.96, "oxygen_bond_angstrom": 1.372, "share_of_its_oxygens_on_Si": 0.5, "share_of_its_oxygens_on_Hf": 0.33}, "Y": {"effective_coordination_number": 5.12, "oxygen_bond_angstrom": 2.258, "share_of_its_oxygens_on_Si": 0.22, "share_of_its_oxygens_on_Hf": 0.67}}, "Si_O_Si_bridges": 42, "oxygens_on_one_Si": 12, "O_O_bonds": 0}, "structure_from_the_learned_potentials": {"cell_angstrom": [10.5, 10.5, 29.0], "elements": "Si O Si Si Si O O O O Si O O Si O O O O O Si O O Si O O Si Si O Si O Si O O O O Si O O Si O Si O O O Si Si O Si Si Si O Si O O O Si O O O O O O O O Si O O O O O Si O O Hf O Hf O O O O O O Hf O O O Hf Hf O Hf O O Hf Hf Hf O O Hf O Hf O O Hf Hf Hf O Hf O O O Hf O O Hf Hf Hf O O O O O O Hf O O Hf O O O O O O O O O O Hf O O Hf Hf O O O O B O O O Y Y O O O B O Y B O Y O O O O B", "tags": "00001001110001000001110011011001110110111000011011000011100110111100100022121212221221212222211121112112212222112212212112211122222111111211111111111111111111111111", "positions_angstrom": [[8.664, 9.329, 6.307], [10.185, 8.838, 6.246], [7.684, 6.596, 6.16], [7.259, 2.282, 8.586], [4.69, 10.172, 11.724], [2.057, 10.131, 6.228], [5.978, 1.662, 7.792], [2.79, 5.066, 10.932], [3.301, 9.874, 12.55], [2.862, 2.4, 9.131], [9.453, 3.037, 5.313], [3.985, 9.291, 7.703], [4.941, 5.082, 6.333], [9.908, 10.224, 9.334], [10.035, 4.465, 7.562], [1.264, 8.725, 8.292], [8.048, 9.364, 7.827], [1.68, 3.224, 8.36], [7.469, 8.053, 8.627], [3.075, 2.464, 12.996], [3.732, 7.3, 9.815], [1.724, 10.035, 12.249], [6.226, 5.941, 5.817], [8.746, 0.332, 5.697], [5.354, 4.339, 9.203], [3.98, 6.176, 10.983], [8.416, 2.32, 7.471], [8.48, 10.281, 10.106], [4.264, 3.183, 9.218], [5.539, 1.998, 6.247], [4.389, 0.881, 5.976], [0.908, 6.176, 12.304], [0.011, 7.933, 10.582], [7.656, 1.128, 9.688], [3.386, 0.126, 7.018], [2.608, 2.093, 10.707], [0.409, 4.912, 9.993], [2.026, 5.938, 6.181], [5.88, 9.523, 12.57], [7.243, 2.105, 14.397], [6.86, 3.716, 9.199], [6.88, 1.986, 5.324], [7.811, 8.13, 5.559], [4.512, 8.522, 9.005], [0.859, 4.606, 8.476], [8.438, 6.987, 18.024], [1.433, 2.449, 13.278], [1.22, 8.806, 6.67], [1.234, 4.893, 11.396], [5.348, 5.256, 10.562], [9.922, 4.499, 5.934], [8.8, 5.603, 5.538], [1.813, 5.718, 7.782], [5.887, 7.891, 8.486], [0.114, 7.569, 12.183], [0.853, 3.572, 12.229], [8.25, 1.752, 13.094], [4.932, 5.23, 7.937], [3.539, 5.602, 5.715], [1.645, 9.947, 10.627], [6.438, 3.438, 13.956], [0.9, 5.006, 5.417], [4.718, 9.624, 10.191], [0.59, 9.177, 9.684], [7.799, 8.74, 10.084], [9.206, 7.368, 12.931], [4.967, 3.49, 6.023], [1.839, 7.519, 5.928], [0.914, 8.788, 12.892], [8.409, 1.913, 5.9], [7.998, 6.759, 7.775], [3.024, 1.074, 8.261], [6.278, 5.288, 22.161], [7.39, 3.538, 21.87], [4.714, 0.067, 19.534], [10.111, 0.035, 21.673], [3.179, 0.045, 18.008], [7.72, 1.788, 23.684], [8.695, 5.299, 19.933], [4.911, 1.785, 23.636], [10.11, 3.53, 21.669], [3.614, 0.035, 23.259], [3.032, 7.062, 18.038], [2.142, 0.034, 21.867], [7.391, 0.04, 21.871], [2.082, 8.857, 18.482], [1.026, 1.785, 22.15], [5.995, 5.31, 20.066], [1.028, 8.785, 22.152], [2.469, 8.786, 23.682], [2.469, 1.788, 23.676], [8.866, 3.535, 23.257], [1.028, 5.284, 22.151], [9.83, 3.58, 19.482], [8.777, 1.855, 19.54], [5.985, 10.444, 17.994], [6.279, 8.789, 22.159], [7.137, 7.06, 13.902], [9.744, 7.082, 19.594], [8.696, 8.831, 19.758], [4.862, 0.038, 21.676], [4.574, 7.033, 19.548], [2.048, 5.18, 18.26], [8.865, 0.037, 23.259], [7.722, 5.286, 23.687], [2.054, 1.765, 18.405], [10.163, 1.786, 23.629], [4.912, 5.286, 23.635], [2.14, 7.035, 21.869], [6.275, 1.788, 22.16], [5.994, 3.719, 18.016], [3.478, 1.791, 19.811], [3.614, 7.034, 23.261], [3.612, 3.535, 23.26], [9.826, 0.076, 19.511], [10.109, 7.034, 21.669], [4.912, 8.785, 23.632], [3.508, 5.254, 19.73], [2.469, 5.285, 23.681], [0.667, 0.018, 17.879], [5.98, 1.796, 19.962], [8.868, 7.035, 23.26], [7.722, 8.791, 23.686], [0.784, 1.739, 19.986], [4.663, 3.512, 19.529], [0.83, 5.692, 16.479], [4.861, 7.035, 21.676], [10.164, 5.283, 23.626], [4.861, 3.535, 21.677], [2.141, 3.537, 21.864], [10.164, 8.78, 23.628], [7.569, 8.864, 16.096], [0.544, 7.394, 18.024], [6.007, 8.772, 19.99], [0.764, 8.86, 20.028], [7.213, 8.761, 18.214], [8.633, 3.962, 17.785], [7.39, 7.039, 21.876], [7.235, 5.36, 18.459], [6.906, 9.329, 14.282], [5.927, 7.012, 18.047], [8.598, 10.418, 17.838], [8.87, 5.478, 14.459], [0.764, 5.293, 19.842], [8.681, 0.492, 12.868], [8.219, 2.311, 15.708], [0.202, 7.994, 15.798], [3.166, 3.483, 17.961], [6.125, 5.315, 13.027], [9.887, 3.978, 15.801], [3.505, 8.81, 19.865], [6.396, 0.733, 14.711], [0.867, 2.751, 14.736], [8.486, 6.607, 13.852], [1.05, 0.883, 12.876], [7.265, 1.853, 17.897], [0.481, 7.012, 16.652], [0.667, 3.366, 17.912], [9.655, 9.839, 16.038], [4.689, 1.323, 11.642], [8.745, 10.083, 13.95], [8.908, 10.454, 11.658], [4.406, 6.511, 12.48], [3.494, 1.988, 11.777]]}, "structure_after_r2SCAN": {"cell_angstrom": [10.5, 10.5, 29.0], "elements": "Si O Si Si Si O O O O Si O O Si O O O O O Si O O Si O O Si Si O Si O Si O O O O Si O O Si O Si O O O Si Si O Si Si Si O Si O O O Si O O O O O O O O Si O O O O O Si O O Hf O Hf O O O O O O Hf O O O Hf Hf O Hf O O Hf Hf Hf O O Hf O Hf O O Hf Hf Hf O Hf O O O Hf O O Hf Hf Hf O O O O O O Hf O O Hf O O O O O O O O O O Hf O O Hf Hf O O O O B O O O Y Y O O O B O Y B O Y O O O O B", "tags": "00001001110001000001110011011001110110111000011011000011100110111100100022121212221221212222211121112112212222112212212112211122222111111211111111111111111111111111", "positions_angstrom": [[8.664, 9.329, 6.307], [10.185, 8.838, 6.246], [7.684, 6.596, 6.16], [7.259, 2.282, 8.586], [4.694, 10.317, 11.617], [2.057, 10.131, 6.228], [5.978, 1.662, 7.792], [2.749, 5.143, 10.999], [3.325, 10.02, 12.474], [2.856, 2.405, 9.125], [9.453, 3.037, 5.313], [3.985, 9.291, 7.703], [4.941, 5.082, 6.333], [9.907, 10.251, 9.215], [10.035, 4.465, 7.562], [1.264, 8.725, 8.292], [8.048, 9.364, 7.827], [1.68, 3.224, 8.36], [7.469, 8.053, 8.627], [3.07, 2.533, 12.977], [3.702, 7.325, 9.788], [1.741, 10.124, 12.206], [6.226, 5.941, 5.817], [8.746, 0.332, 5.697], [5.343, 4.349, 9.214], [3.961, 6.224, 10.973], [8.416, 2.32, 7.471], [8.499, 10.298, 10.022], [4.251, 3.198, 9.216], [5.539, 1.998, 6.247], [4.389, 0.881, 5.976], [0.764, 6.21, 12.307], [0.033, 7.998, 10.538], [7.616, 1.112, 9.653], [3.386, 0.126, 7.018], [2.555, 2.16, 10.701], [0.4, 4.922, 9.986], [2.026, 5.938, 6.181], [5.933, 9.722, 12.406], [7.25, 2.384, 14.145], [6.846, 3.719, 9.19], [6.88, 1.986, 5.324], [7.811, 8.13, 5.559], [4.512, 8.522, 9.005], [0.859, 4.606, 8.476], [8.427, 7.551, 17.732], [1.439, 2.508, 13.286], [1.22, 8.806, 6.67], [1.186, 4.945, 11.409], [5.308, 5.296, 10.544], [9.922, 4.499, 5.934], [8.8, 5.603, 5.538], [1.813, 5.718, 7.782], [5.887, 7.891, 8.486], [0.113, 7.673, 12.14], [0.821, 3.626, 12.254], [8.179, 2.001, 12.787], [4.932, 5.23, 7.937], [3.539, 5.602, 5.715], [1.605, 10.069, 10.587], [6.407, 3.704, 13.779], [0.9, 5.006, 5.417], [4.689, 9.685, 10.124], [0.591, 9.246, 9.65], [7.829, 8.745, 10.075], [9.166, 7.649, 12.827], [4.967, 3.49, 6.023], [1.839, 7.519, 5.928], [1.024, 8.817, 12.816], [8.409, 1.913, 5.9], [7.998, 6.759, 7.775], [3.024, 1.074, 8.261], [6.267, 5.893, 21.812], [7.378, 4.143, 21.521], [4.681, 0.659, 19.191], [10.1, 0.64, 21.324], [3.169, 0.631, 17.656], [7.709, 2.394, 23.335], [8.675, 5.855, 19.593], [4.9, 2.39, 23.287], [10.099, 4.136, 21.32], [3.602, 0.64, 22.91], [3.011, 7.644, 17.668], [2.13, 0.639, 21.518], [7.38, 0.645, 21.522], [2.072, 9.446, 18.125], [1.015, 2.39, 21.801], [5.969, 5.9, 19.715], [1.017, 9.39, 21.803], [2.458, 9.391, 23.333], [2.457, 2.393, 23.326], [8.854, 4.14, 22.908], [1.016, 5.889, 21.802], [9.813, 4.157, 19.16], [8.768, 2.447, 19.242], [5.971, 11.015, 17.684], [6.267, 9.394, 21.81], [7.114, 7.465, 13.888], [9.748, 7.654, 19.257], [8.707, 9.405, 19.472], [4.851, 0.643, 21.327], [4.551, 7.619, 19.203], [2.026, 5.776, 17.901], [8.854, 0.642, 22.91], [7.711, 5.891, 23.338], [2.046, 2.355, 18.022], [10.152, 2.391, 23.28], [4.901, 5.892, 23.286], [2.129, 7.64, 21.52], [6.264, 2.393, 21.811], [5.967, 4.308, 17.66], [3.457, 2.395, 19.433], [3.603, 7.639, 22.912], [3.6, 4.14, 22.91], [9.836, 0.666, 19.199], [10.097, 7.639, 21.32], [4.9, 9.39, 23.283], [3.474, 5.846, 19.375], [2.458, 5.89, 23.332], [0.657, 0.603, 17.531], [5.958, 2.401, 19.609], [8.856, 7.64, 22.911], [7.71, 9.396, 23.337], [0.786, 2.332, 19.624], [4.639, 4.111, 19.171], [0.714, 6.25, 16.162], [4.849, 7.641, 21.327], [10.152, 5.888, 23.276], [4.849, 4.14, 21.328], [2.13, 4.142, 21.515], [10.152, 9.386, 23.279], [7.605, 9.366, 15.943], [0.51, 8.021, 17.658], [5.975, 9.358, 19.672], [0.77, 9.459, 19.677], [7.226, 9.341, 17.972], [8.601, 4.49, 17.436], [7.379, 7.644, 21.527], [7.219, 5.933, 18.124], [6.882, 9.667, 14.167], [5.91, 7.591, 17.72], [8.578, 11.01, 17.582], [8.675, 5.714, 14.225], [0.744, 5.9, 19.48], [8.655, 0.742, 12.647], [8.298, 2.607, 15.402], [0.023, 8.52, 15.439], [3.144, 4.09, 17.586], [6.166, 5.638, 13.083], [9.892, 4.349, 15.583], [3.486, 9.394, 19.505], [6.35, 1.079, 14.499], [0.884, 2.833, 14.75], [8.416, 6.947, 13.744], [1.052, 0.938, 12.901], [7.244, 2.405, 17.616], [0.368, 7.579, 16.309], [0.642, 3.948, 17.573], [9.663, 10.475, 15.79], [4.679, 1.462, 11.534], [8.694, 10.412, 13.766], [9.017, 10.613, 11.515], [4.411, 6.68, 12.427], [3.475, 2.086, 11.744]]}, "run_times": ["melt and quench of 2 cells with the learned potential PET-MAD, 64 runs (164 atoms): 2,114 to 5,485 s each on 4 vCPUs (AMD EPYC, Intel Xeon).", "r²SCAN relaxation, 128 runs (164 atoms): 118 to 1,173 s each on 16 vCPUs (AMD EPYC, Intel Xeon).", "HSE06 single point, 4 runs (164 atoms): 602 to 1,145 s each on 16 vCPUs (Intel Xeon)."]}